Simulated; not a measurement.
{"formula": "YMnFeB2", "space_group": "I-4m2", "property": "magnetic ground state among collinear orders", "method": {"name": "r²SCAN", "program": "dft", "known_error": "On metals of V to Ni other than oxides and halides in our tests, it told rightly whether a magnet has a net moment or is an antiferromagnet in 82 of 96, made strong magnets' net moments 14% too large on average, and gave moments to 13 of 22 that have no magnetic order. Its competing phases and elements may have used any of our builds. Put on one zero, their energies agreed within 0.13 meV per atom in nine of ten, but about one magnetic run in fifty ended in another state."}, "notes": ["The moments are spins alone, and a site's is that within a sphere whose radius is about 0.4 of its atom's shortest bond.", "r²SCAN puts the magnetic metals Cr, Fe and Co too low in energy beside many of their compounds, so one that has been made can seem unstable, most of all where that element is among its competing phases.", "Plain r²SCAN's moments in the antiferromagnetic metals that we tested were about right where the measured ones are large, but 1 to 2 μB too high where those are about 2 μB or less. Plain r²SCAN also gives moments, small or large, to many metals that have no magnetic order."], "caution": "Some of these results are doubtful; see the notes after them.", "values": {"magnetic_order": "antiferromagnetic", "kind_of_order_is_decided_in_this_method": false, "net_moment_μB_per_formula_unit": 0.0, "site_moments_μB": {"Mn": [2.01, -2.01], "Fe": [1.79, -1.79], "B": [0.14, -0.14]}, "list_of_orders": [{"order": "parallel spins", "energy_meV_per_magnetic_atom": 0}, {"order": "the ground state's order (spins opposed in none of the Fe–Mn pairs at 2.49 Å and all at 4.97 Å)", "energy_meV_per_magnetic_atom": 1.3}, {"order": "spins opposed in half of the Fe–Mn pairs at 2.49 Å and half at 4.97 Å", "energy_meV_per_magnetic_atom": 171}, {"order": "Fe opposed to Mn (spins opposed in all of the Fe–Mn pairs at 2.49 Å and all at 4.97 Å)", "energy_meV_per_magnetic_atom": 188}]}, "structure": {"cell": {"a": 3.517, "c": 9.968}, "sites": [["Y", "2a", 0, 0, 0], ["Mn", "2c", 0, 0.5, 0.25], ["Fe", "2d", 0, 0.5, 0.75], ["B", "4e", 0, 0, 0.3631]], "relaxed_in": "r²SCAN", "starting_structure": "a calculated one from the Alexandria database"}, "ground_state": {"method": "r²SCAN", "program": "dft", "energy_above_hull_meV_per_atom": 58}, "notes_on_the_results": {"notes": ["By their coarse meshes of k-points, the list's energies can be several meV off.", "The magnetic order is undecided, since the lowest states are too close to rank with confidence. One of them has a net moment of 3.4 μB per formula unit, and the values are for another. Spins are parallel out to 3.52 Å, and opposed in all of the Fe–Mn pairs at 4.98 Å and in none at 5.56 Å. The spins form alternating (001) layers, 5.0 Å apart.", "This is the lowest state found from 15 collinear starts. The list's distances and energies, per Mn or Fe atom, are from rougher runs with fewer k-points, on the structure relaxed from parallel spins. With the two compared states relaxed and with the full k-points, this state lies 1.8 meV per Mn or Fe atom below parallel spins. The list leaves out further states, from +185 up."]}}